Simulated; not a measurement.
{"property": "binding energies and charge levels of a defect pair", "host": "wurtzite BeO", "formula": "BeO", "space_group": "P6_3mc", "defect": "F on a site of O next to F on a site of O", "symbol": "F_O–F_O", "method": "The defects' values and the gaps are calculated by DFT, and not measured. The main ones are the hybrid HSE06's, with PBE0's and r²SCAN's beside them where those were obtained. The program is the DFT code, a plane-wave PAW code, at 420 eV, with one mean-value k-point in each supercell. In every functional the cell is held at r²SCAN's lattice, and the host's sites and the distances between them are r²SCAN's. At each charge r²SCAN relaxed many starts in the small cell (sites, bonds made or broken, spins and random moves), and the best of those in the main cell. HSE06 then relaxed the best few at the charges that might be stable, with further starts where a carrier might settle on one atom. PBE0, whose gap is wider, relaxed HSE06's lowest states again. Charged cells have Kumagai and Oba's correction (Phys. Rev. B 89, 195205), by our own code, with the static permittivity. Band edges are the perfect crystal's in the same functional, a hybrid's from a coarse mesh plus r²SCAN's change to a fine one, and they aren't shifted to the measured gap. As a check of the size, r²SCAN's lowest structures were relaxed again in the large cell. There is no spin–orbit coupling, dispersion term or vibrational energy. Each run's spin is collinear and fixed. Open shells with no net spin were tried only on dangling bonds in a covalent crystal, or where some moments had turned over by themselves. Holes on separate anions were mostly tried only with parallel spins, so their net spin is undecided.", "known_error": "Against 60 measured levels of pairs, most of them in Si and none a deep one in an oxide, this method's HSE06 missed by 0.09 eV on average and by at most 0.42, so close levels or spins may be in the wrong order, and 14 of the 60 came out metastable or at or beyond a band's edge. Against 18 measured binding energies HSE06 missed by 0.21 eV on average and by at most 0.74, nearly always binding too strongly. Other functionals' values weren't checked against measurements. Levels in wide-gap oxides and nitrides are probably less sure, since they move with the share of exact exchange. The large cell moved about 95% of r²SCAN's levels and bindings by 0.09 eV or less, though it tends to move a layered host's further. Searching 61 defects again, with three times the random moves, found a lower state in HSE06 for 5 of them, by 0.2 to 0.5 eV, and at 7 of 183 stable charges.", "definitions": "The two parts are nearest neighbours of their kinds of site, and an interstitial lies beside its partner or on an atom beside it. A binding energy is the separate parts' energy less the pair's, so it's positive where they attract. At a fixed charge the parts share it in the cheapest way that their counted states allow, which may leave a hole (h⁺) or an electron (e⁻) to the crystal. At a given Fermi level each has its own stable charge, and electrons come and go at that level. A neutral defect is the lowest of its neutral state and its charged ones with their carriers given to the crystal, at the band's edge or self-trapped. Each charge has the lowest sites, shape and spin that were found for it, so a level may join states on unlike sites. Levels are thermodynamic. Stable charges, structures and unlabelled values are HSE06's. A level at or just beyond an edge is of a localised state, and may lie inside the real gap, above all where HSE06's is too narrow. Another functional's values are for the same charges, from its own valence band, and may lie outside its own gap. They're left out where no such state was obtained in it, or its lowest isn't counted. A state isn't counted if a carrier has over 30% of its weight spread on the far half of the atoms, so shallow, hydrogen-like levels are missing, and such a donor or acceptor shows as charged across the gap. Nor is one in which the host breaks down at an extreme charge, by joining its anions with more holes than the parts bring or by further atoms leaving their sites, though most that have a milder charge's shape do count, as do most pairs with v_O at +2. Such states weren't searched in full. A state's energy is its cell's less the perfect cell's, with its electrons exchanged at the valence band's top and no reservoir for its atoms. Its nearest atoms are in Å from its middle. An atom's moment is the spin in its share of the cell, which can be a neighbour's dangling bond's. A small v is a vacancy.", "notes_with_values_in_HSE06_unless_they_name_another_method": ["Some of these results are doubtful; see the notes after them."], "band_gap_eV": {"HSE06": 9.58, "PBE0": 10.33, "r2SCAN": 8.55}, "binding_energies": {"at_fixed_charge": [{"reaction": "F_O(+1) + F_O(+1) → F_O–F_O(+2)", "binding_eV": {"HSE06": -0.72, "PBE0": -0.72, "r2SCAN": -0.73, "r2SCAN_in_the_large_cell": -0.72}}, {"reaction": "F_O(-1) + F_O(+1) → F_O–F_O(0)", "binding_eV": {"HSE06": 1.43, "PBE0": 1.43, "r2SCAN": 1.44, "r2SCAN_in_the_large_cell": 1.43}}, {"reaction": "F_O(-1) + F_O(-1) → F_O–F_O(-2)", "binding_eV": {"HSE06": 0.6, "PBE0": 0.6, "r2SCAN": 0.64, "r2SCAN_in_the_large_cell": 0.61}}, {"reaction": "F_O(-2) + F_O(-1) → F_O–F_O(-3)", "binding_eV": {"HSE06": 1.48, "PBE0": 1.49, "r2SCAN": 1.57, "r2SCAN_in_the_large_cell": 1.44}}, {"reaction": "F_O(-3) + F_O(-1) → F_O–F_O(-4)", "doubt": "Undecided, since in HSE06 it would move by +0.4 eV with the rearranged states that aren't counted.", "binding_eV": {"HSE06": 1.22, "PBE0": 1.23, "r2SCAN": 1.31, "r2SCAN_in_the_large_cell": 1.46}}], "by_fermi_level_in_HSE06": [{"fermi_level": "the valence band's top", "reaction": "F_O(+1) + F_O(+1) → F_O–F_O(+2)", "binding_eV": {"HSE06": -0.72}}, {"fermi_level": "mid-gap", "reaction": "F_O(+1) + F_O(+1) → F_O–F_O(+2)", "binding_eV": {"HSE06": -0.72}}, {"fermi_level": "the conduction band's bottom", "reaction": "F_O(-3) + F_O(-3) → F_O–F_O(-4) + 2 e⁻", "doubt": "Undecided, since in HSE06 it would move by +0.4 eV with the rearranged states that aren't counted.", "binding_eV": {"HSE06": -0.12}}], "between_neutral_defects_in_HSE06": {"binding_eV": {"HSE06": 2.27}, "with_their_carriers_in_the_crystal": []}, "further_apart_in_r2SCAN": {"charge": 2, "about": "Some pairings beyond nearest neighbours, on the nearest pair's kinds of site, each relaxed once at its spin, with no search. A negative energy means that it's bound more strongly.", "pairings": [{"sites_apart_Å": 3.8, "energy_above_the_nearest_pair_eV": {"r2SCAN": -0.23}}]}}, "stable_charges_in_HSE06": [2, 0, -2, -3, -4], "charge_transition_levels": [{"transition": "(+2/0)", "above_valence_band_eV": {"HSE06": 6.73, "PBE0": 7.12, "r2SCAN": 5.99, "r2SCAN_in_the_large_cell": 6.0}, "below_conduction_band_in_HSE06_eV": 2.85}, {"transition": "(0/-2)", "above_valence_band_eV": {"HSE06": 8.22, "PBE0": 8.61, "r2SCAN": 7.47, "r2SCAN_in_the_large_cell": 7.48}, "below_conduction_band_in_HSE06_eV": 1.35}, {"transition": "(-2/-3)", "above_valence_band_eV": {"HSE06": 8.54, "PBE0": 8.93, "r2SCAN": 7.67, "r2SCAN_in_the_large_cell": 7.75}, "below_conduction_band_in_HSE06_eV": 1.04}, {"transition": "(-3/-4)", "above_valence_band_eV": {"HSE06": 8.66, "PBE0": 9.04, "r2SCAN": 8.02, "r2SCAN_in_the_large_cell": 7.81}, "below_conduction_band_in_HSE06_eV": 0.92}], "levels_of_metastable_charges_between": [{"transition": "(+2/+1)", "above_valence_band_eV": {"HSE06": 6.9, "r2SCAN": 6.09}, "below_conduction_band_in_HSE06_eV": 2.67}, {"transition": "(+1/0)", "above_valence_band_eV": {"HSE06": 6.56, "r2SCAN": 5.89}, "below_conduction_band_in_HSE06_eV": 3.02}, {"transition": "(0/-1)", "above_valence_band_eV": {"HSE06": 8.22, "PBE0": 8.61, "r2SCAN": 7.38, "r2SCAN_in_the_large_cell": 7.39}, "below_conduction_band_in_HSE06_eV": 1.36}, {"transition": "(-1/-2)", "above_valence_band_eV": {"HSE06": 8.23, "PBE0": 8.61, "r2SCAN": 7.57, "r2SCAN_in_the_large_cell": 7.57}, "below_conduction_band_in_HSE06_eV": 1.35}], "parts_alone": {"F_O": {"stable_charges_in_HSE06": [1, -1, -3], "charge_transition_levels": [{"transition": "(+1/-1)", "above_valence_band_eV": {"HSE06": 7.81, "PBE0": 8.19, "r2SCAN": 7.08, "r2SCAN_in_the_large_cell": 7.07}, "below_conduction_band_in_HSE06_eV": 1.77}, {"transition": "(-1/-3)", "above_valence_band_eV": {"HSE06": 8.91, "PBE0": 9.3, "r2SCAN": 8.18, "r2SCAN_in_the_large_cell": 8.2}, "below_conduction_band_in_HSE06_eV": 0.67}], "levels_of_metastable_charges_between": [{"transition": "(+1/0)", "above_valence_band_eV": {"HSE06": 8.22, "PBE0": 8.62, "r2SCAN": 7.44, "r2SCAN_in_the_large_cell": 7.44}, "below_conduction_band_in_HSE06_eV": 1.35}, {"transition": "(0/-1)", "above_valence_band_eV": {"HSE06": 7.39, "PBE0": 7.77, "r2SCAN": 6.71, "r2SCAN_in_the_large_cell": 6.7}, "below_conduction_band_in_HSE06_eV": 2.19}, {"transition": "(-1/-2)", "above_valence_band_eV": {"HSE06": 9.42, "PBE0": 9.81, "r2SCAN": 8.6, "r2SCAN_in_the_large_cell": 8.58}, "below_conduction_band_in_HSE06_eV": 0.15}, {"transition": "(-2/-3)", "above_valence_band_eV": {"HSE06": 8.4, "PBE0": 8.79, "r2SCAN": 7.77, "r2SCAN_in_the_large_cell": 7.83}, "below_conduction_band_in_HSE06_eV": 1.18}]}}, "states": [{"method": "HSE06", "charge": 2, "stable_for_fermi_levels_eV": [0.0, 6.73], "net_spin_μB": 0, "structure": "One F lies on a 4-fold site of O, with 4 Be at 1.67 to 1.98 Å. One F lies on a 4-fold site of O, with 4 Be at 1.67 to 1.96 Å. Those two atoms are 2.58 Å apart.", "energy_eV": {"HSE06": -486.952}, "of_which_Kumagai_Oba_correction_eV": 0.964, "nearest_atoms": ["F 0.65 -1.12 0.00", "F -0.65 1.12 0.00", "Be -0.76 -0.44 0.59", "Be 2.18 -0.30 0.57", "Be 0.83 2.04 0.57", "Be 0.68 -2.91 0.57", "Be -2.18 2.05 0.57", "Be -0.66 1.18 -1.96", "Be 0.69 -1.16 -1.97"]}, {"method": "HSE06", "charge": 1, "stable_for_fermi_levels_eV": null, "net_spin_μB": 1, "structure": "One F lies 0.56 Å from a 4-fold site of O, with 3 Be at 1.64 to 1.69 Å. One F lies on a 4-fold site of O, with 3 Be at 1.70 to 1.76 Å. Those two atoms are 2.44 Å apart. Its largest moments, in μB, are 0.32 on Be and 0.32 on Be.", "energy_eV": {"HSE06": -480.048}, "of_which_Kumagai_Oba_correction_eV": 0.245}, {"method": "HSE06", "charge": 0, "stable_for_fermi_levels_eV": [6.73, 8.22], "net_spin_μB": 0, "structure": "One F lies between the sites, with 3 Be at 1.53 to 1.85 Å. One F lies 0.50 Å from a 4-fold site of O, with 3 Be at 1.55 to 1.98 Å. A 4-fold site of O is empty, 1.36 Å from the F and 3.16 Å from the F. Those two atoms are 2.06 Å apart. Of the host's other atoms, these have drawn together: Be–Be from 2.69 to 2.17 Å.", "energy_eV": {"HSE06": -473.49}, "of_which_Kumagai_Oba_correction_eV": 0, "nearest_atoms": ["F -0.44 -0.02 0.24", "F 1.02 1.37 -0.22", "Be 0.61 -1.09 0.58", "Be 2.27 1.89 0.52", "Be -0.54 -1.44 -1.61", "Be 0.81 1.02 -1.80", "Be -2.00 -0.42 0.55", "Be -0.54 -2.93 0.45", "Be -0.77 1.78 0.53", "O -2.15 1.14 -0.04"], "next_state_found": {"method": "HSE06", "higher_by_eV": {"HSE06": 0.14}, "net_spin_μB": 0, "structure": "One F lies 0.67 Å from a 4-fold site of O, with 3 Be at 1.50 to 1.87 Å. One F lies 0.37 Å from a 4-fold site of O, with 3 Be at 1.62 to 1.84 Å. Those two atoms are 3.56 Å apart. Of the host's other atoms, these have drawn together: Be–Be from 2.68 to 2.25 Å and Be–Be from 2.68 to 2.12 Å. Of the host's other atoms, these have drawn apart: Be–O from 1.65 to 2.30 Å."}}, {"method": "HSE06", "charge": -1, "stable_for_fermi_levels_eV": null, "net_spin_μB": 1, "structure": "One F lies between the sites, with 3 Be at 1.53 to 1.74 Å. One F lies 0.62 Å from a 4-fold site of O, with 2 Be at 1.53 to 1.59 Å. A 4-fold site of O is empty, 1.56 Å from the F and 3.25 Å from the F. Those two atoms are 2.03 Å apart. Of the host's other atoms, these have drawn together: Be–Be from 2.69 to 2.12 Å. Its largest moments, in μB, are 0.26 on Be, 0.16 on Be, 0.12 on Be and 0.11 on Be.", "energy_eV": {"HSE06": -465.271}, "of_which_Kumagai_Oba_correction_eV": 0.231}, {"method": "HSE06", "charge": -2, "stable_for_fermi_levels_eV": [8.23, 8.54], "net_spin_μB": 0, "structure": "One F lies 0.78 Å from a 4-fold site of O, with 2 Be at 1.53 to 1.66 Å. One F lies between the sites, with 2 Be at 1.51 to 1.68 Å. A 4-fold site of O is empty, 3.02 Å from the F and 3.26 Å from the F. Those two atoms are 2.04 Å apart. Of the host's other atoms, these have drawn together: Be–Be from 2.68 to 2.20 Å, Be–Be from 2.68 to 2.23 Å, Be–Be from 2.69 to 2.05 Å, Be–Be from 2.68 to 2.10 Å and Be–O from 2.72 to 1.71 Å, and 1 more pairs. Of the host's other atoms, these have drawn apart: Be–O from 1.65 to 2.26 Å and Be–O from 1.65 to 2.92 Å.", "energy_eV": {"HSE06": -457.046}, "of_which_Kumagai_Oba_correction_eV": 0.858, "nearest_atoms": ["F 0.94 0.90 0.28", "F 0.02 -0.52 1.41", "Be 0.05 0.20 -1.52", "Be -2.00 0.25 -1.52", "Be -1.08 -0.51 0.38", "Be 0.47 2.14 1.03", "Be -0.97 -1.94 -1.15", "Be 1.65 -0.37 1.08", "Be -0.96 -0.30 -3.42", "Be 0.37 0.38 3.22", "O -1.05 -0.38 3.29", "O 1.81 2.90 0.51", "Be 0.34 -2.69 1.04", "O -1.08 -2.18 0.43", "O 1.81 -0.37 2.75", "O 3.14 0.40 0.51"], "next_state_found": {"method": "HSE06", "higher_by_eV": {"HSE06": 0.05}, "net_spin_μB": 0, "structure": "One F lies 0.54 Å from a 4-fold site of O, with 3 Be at 1.61 to 1.69 Å. One F lies 0.85 Å from a 4-fold site of O, with 2 Be at 1.47 to 1.60 Å. Those two atoms are 3.63 Å apart. Of the host's other atoms, these have drawn together: Be–Be from 2.69 to 1.98 Å, Be–Be from 2.68 to 2.08 Å, Be–Be from 2.69 to 1.95 Å, Be–Be from 2.68 to 1.97 Å and Be–Be from 2.69 to 2.23 Å, and 1 more pairs. Of the host's other atoms, these have drawn apart: O–Be from 1.64 to 2.43 Å, Be–O from 1.64 to 2.30 Å and Be–O from 1.65 to 2.15 Å."}}, {"method": "HSE06", "charge": -3, "stable_for_fermi_levels_eV": [8.54, 8.66], "net_spin_μB": 1, "structure": "One F lies 0.80 Å from a 4-fold site of O, with 2 Be at 1.52 to 1.65 Å. One F lies between the sites, with 2 Be at 1.52 to 1.67 Å. Those two atoms are 2.05 Å apart. Of the host's other atoms, these have drawn together: O–Be from 2.69 to 1.92 Å, Be–Be from 2.72 to 2.06 Å, Be–Be from 2.68 to 2.07 Å, Be–O from 2.72 to 1.71 Å and Be–Be from 2.68 to 2.19 Å. Of the host's other atoms, these have drawn apart: Be–O from 1.65 to 2.97 Å. Its largest moments, in μB, are 0.35 on Be.", "energy_eV": {"HSE06": -448.509}, "of_which_Kumagai_Oba_correction_eV": 1.902, "nearest_atoms": ["F 0.47 0.70 -0.58", "F -0.47 -0.70 0.58", "Be -0.01 1.92 0.17", "Be -1.53 -0.76 -0.50", "Be 1.15 -0.57 0.23", "Be -0.11 0.17 2.37", "O -1.53 -0.59 2.46", "O 1.34 2.71 -0.31", "O 1.32 -0.57 1.92", "O -1.55 -2.44 -0.36", "O 2.67 0.20 -0.31", "Be -0.14 -2.91 0.22", "Be -0.66 -0.34 -2.32"], "next_state_found": {"method": "HSE06", "higher_by_eV": {"HSE06": 0.18}, "net_spin_μB": 1, "structure": "One F lies 0.76 Å from a 4-fold site of O, with 3 Be at 1.60 to 1.76 Å and 1 F at 2.05 Å. One F lies 0.92 Å from a 4-fold site of Be, with 2 Be at 1.64 to 1.68 Å and 1 F at 2.05 Å. Those two atoms are 2.05 Å apart. Of the host's other atoms, these have drawn together: Be–Be from 2.68 to 2.01 Å, Be–Be from 2.68 to 2.02 Å, Be–Be from 2.69 to 2.04 Å, Be–Be from 2.69 to 1.99 Å and Be–Be from 2.68 to 2.10 Å, and 2 more pairs. Of the host's other atoms, these have drawn apart: Be–O from 1.65 to 2.63 Å, Be–O from 1.64 to 2.38 Å, Be–O from 1.65 to 2.55 Å and Be–O from 1.65 to 2.26 Å. Its largest moments, in μB, are 0.36 on Be."}}, {"method": "HSE06", "charge": -4, "stable_for_fermi_levels_eV": [8.66, 9.58], "net_spin_μB": 0, "structure": "One F lies 0.92 Å from a 4-fold site of O, with 3 Be at 1.58 to 1.83 Å and 1 F at 2.02 Å. One F lies between the sites, with 3 Be at 1.64 to 1.91 Å and 1 F at 2.02 Å. Those two atoms are 2.02 Å apart. Of the host's other atoms, these have drawn together: Be–Be from 2.68 to 2.09 Å, Be–Be from 2.68 to 2.14 Å, Be–Be from 2.69 to 2.06 Å, Be–Be from 2.69 to 2.17 Å and Be–Be from 2.69 to 2.12 Å, and 6 more pairs. Of the host's other atoms, these have drawn apart: Be–O from 1.65 to 2.58 Å, Be–O from 1.64 to 2.37 Å, O–Be from 1.64 to 2.27 Å, Be–O from 1.65 to 2.41 Å and Be–O from 1.65 to 2.30 Å, and 3 more pairs.", "energy_eV": {"HSE06": -439.849}, "of_which_Kumagai_Oba_correction_eV": 3.418, "nearest_atoms": ["F 0.78 0.08 -0.64", "F -0.78 -0.08 0.64", "Be 1.55 -0.97 0.27", "Be 0.07 -0.17 -2.06", "Be -0.06 1.36 0.36", "Be -1.65 -1.04 -0.38", "Be -0.06 -0.18 2.40", "O 2.89 -0.20 -0.23", "O -1.43 -1.05 2.49", "O 0.02 1.46 2.02", "O 1.38 2.22 -0.21", "O -2.92 -0.12 -0.11", "O 1.46 -0.97 -2.54", "Be -2.09 -0.32 -2.18", "Be -1.16 -1.83 -2.20", "Be -3.24 -2.07 -1.90"], "next_state_found": {"method": "HSE06", "higher_by_eV": {"HSE06": 0.03}, "net_spin_μB": 0, "structure": "One F lies between the sites, with 2 Be at 1.57 to 1.65 Å and 1 F at 2.04 Å. One F lies 0.87 Å from a 4-fold site of O, with 3 Be at 1.57 to 1.81 Å and 1 F at 2.04 Å. Those two atoms are 2.04 Å apart. Of the host's other atoms, these have drawn together: Be–Be from 2.69 to 2.05 Å, Be–Be from 3.15 to 2.14 Å, Be–Be from 2.69 to 2.05 Å, Be–Be from 2.68 to 2.14 Å and Be–O from 2.72 to 1.68 Å, and 2 more pairs. Of the host's other atoms, these have drawn apart: Be–O from 1.64 to 2.55 Å, Be–O from 1.65 to 2.16 Å, Be–O from 1.64 to 2.54 Å and O–Be from 1.65 to 2.93 Å."}}, {"method": "HSE06", "charge": -5, "stable_for_fermi_levels_eV": null, "net_spin_μB": 1, "structure": "One F lies between the sites, with 2 Be at 1.53 to 1.65 Å. One F lies between the sites, with 3 Be at 1.71 to 1.80 Å, 1 F at 2.11 Å and 1 O at 2.23 Å. A 4-fold site of O is empty, 1.09 Å from the F and 1.05 Å from the F. Those two atoms are 2.11 Å apart. Of the host's other atoms, these have drawn together: Be–Be from 2.68 to 2.05 Å, Be–Be from 2.68 to 2.16 Å, Be–Be from 2.69 to 1.75 Å, Be–Be from 2.69 to 2.12 Å and Be–Be from 2.69 to 2.14 Å, and 7 more pairs. Of the host's other atoms, these have drawn apart: Be–O from 1.65 to 2.62 Å, Be–O from 1.64 to 2.36 Å, Be–O from 1.64 to 2.42 Å, Be–O from 1.64 to 2.73 Å and Be–O from 1.65 to 2.39 Å, and 2 more pairs. Its largest moments, in μB, are 0.25 on Be and 0.21 on Be.", "energy_eV": {"HSE06": -429.17}, "of_which_Kumagai_Oba_correction_eV": 5.186}], "search": {"charges_tried": [-6, -5, -4, -3, -2, -1, 0, 1, 2], "r2SCAN_relaxations_in_the_small_cell": 509, "r2SCAN_relaxations_in_the_main_cell": 72, "HSE06_relaxations": 40}, "host_crystal": {"lattice": "relaxed in r²SCAN", "primitive_cell_Å": ["2.6903 0.0000 0.0000", "-1.3452 2.3299 0.0000", "0.0000 0.0000 4.3696"], "atoms_Å": ["Be 0.0000 1.5532 0.0005", "Be 1.3452 0.7766 2.1854", "O 0.0000 1.5532 1.6512", "O 1.3452 0.7766 3.8360"], "static_permittivity_in_r2SCAN_xx_yy_zz": [6.7, 6.7, 7.5], "supercells": {"small": {"atoms": 104, "nearest_image_Å": 9.7}, "main": {"atoms": 224, "nearest_image_Å": 12.5, "matrix": [[-3, -5, 1], [-5, -3, -1], [4, 1, -2]], "k_point": [0.105, -0.188, -0.333]}, "large": {"atoms": 456, "nearest_image_Å": 16}}}, "notes_on_the_results": {"notes_with_values_in_HSE06_unless_they_name_another_method": ["F_O–F_O(-3) fits a point charge poorly, so its correction may be off by 0.2 eV, by a rough estimate.", "F_O–F_O(-4) has a charge correction of 3.4 eV, so its energy is less sure.", "F_O–F_O(-4) fits a point charge poorly, so its correction may be off by 0.3 eV, by a rough estimate.", "F_O–F_O(-4) has a state in which atoms of the host have left their sites to take the further electrons, which isn't counted. It would lie under the more positive charges for a Fermi level above 8.40 eV. The state that is given lies 0.40 eV above it.", "F_O(-3) has more electrons than such parts usually hold, near the conduction band, so some may be the host's own.", "As the cell gives it, F_O would also take the charge -5 within 0.3 eV of the conduction band. That isn't counted, as those electrons may be the host's own, and so may those of any level as near to that band."]}, "run_times": ["search of many r²SCAN relaxations, four at a time, in the small cell, 11 runs (104 atoms): 386 to 1,326 s each on 16 vCPUs (AMD EPYC).", "r²SCAN relaxation, in the main cell, 75 runs: 31 to 225 s each on 8 vCPUs (AMD EPYC, Intel Xeon).", "HSE06 band edges, in the primitive cell (4 atoms): 8 s on 32 vCPUs (AMD EPYC).", "r²SCAN band edges, in the primitive cell, 2 runs (4 atoms): 6 to 8 s each on 32 vCPUs (AMD EPYC).", "HSE06 relaxation, in the main cell, 41 runs: 5 to 17 s each on one H100.", "r²SCAN relaxation, in the large cell, 7 runs: 4 to 11 s each on one H100.", "PBE0 relaxation, in the main cell, 7 runs: 5 to 7 s each on one H100.", "PBE0 band edges, in the primitive cell (4 atoms): 6 s on 32 vCPUs (AMD EPYC)."]}